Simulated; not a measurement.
{"series": "A molecule breaks one of a surface atom's bonds (the etchant: HBr; the proton's relay: none; the surface: Si(100)-(2×1), with one OH and one H on each dimer, and every OH on the same side of the row; the site: 1; the atom's end groups: (OH); the atom's bonds to the solid: 3; the kind of bond: one to the solid)", "what_changes": "the bond", "about": "These values are gathered from the members' own records, and the series may have further members that aren't given here. A pair of members is compared in the methods that have both. The methods disagree on it if two put it in opposite orders, each by more than any stated margin, and it's otherwise too close to tell if one is within that margin. Signs are counted likewise. A percentage is null where the mean size is within the margin. Agreement between methods doesn't show that they're right.", "quantities": [{"quantity": "the adsorption energy, in eV", "methods_and_checks": [{"for": ["to *Si (a back bond)"], "about": "Plane-wave PAW DFT on slabs in the DFT code, with no zero-point terms. A learned potential proposed the structures, r²SCAN+rVV10 converged them, and any other method is a single point on those. Where 17 saddles from the same search were set against experiments, mostly for small molecules on silicon and metals, r²SCAN+rVV10's energy from the gas was off by 0.38 eV on average (70% of their mean size), and too low in 16. Against seven measured activation energies of eliminations from silanes, halodisilanes and germanes in the gas, r²SCAN+rVV10 with zero-point terms was off by 0.18 eV on average (8%), and missed our mark on the changes between like reactions (0.28 eV off, or about 100% of their mean size). On those molecules ωB97M-V (7%) and CCSD(T) (5%) met our marks. The highest step of one atom's removal didn't predict the measured activation energies of eight whole etches of Si and SiO₂, and missed our mark. Three of those, all by halogens or their atoms, had a stage for which no path to a stable product was found, and the other five were off by 0.8 eV on average (about 80%). RPBE has no dispersion term, so can put a state that dispersion binds, as it does a large adsorbed molecule, far too high. The methods' agreement is therefore also counted without it."}, {"for": ["to *SiH (a dimer bond)"], "about": "Plane-wave PAW DFT on slabs in the DFT code, with no zero-point terms. A learned potential proposed the structures, r²SCAN+rVV10 converged them, and any other method is a single point on those. Where 17 saddles from the same search were set against experiments, mostly for small molecules on silicon and metals, r²SCAN+rVV10's energy from the gas was off by 0.38 eV on average (70% of their mean size), and too low in 16. Against seven measured activation energies of eliminations from silanes, halodisilanes and germanes in the gas, r²SCAN+rVV10 with zero-point terms was off by 0.18 eV on average (8%), and missed our mark on the changes between like reactions (0.28 eV off, or about 100% of their mean size). On those molecules ωB97M-V (7%) and CCSD(T) (5%) met our marks. The highest step of one atom's removal didn't predict the measured activation energies of eight whole etches of Si and SiO₂, and missed our mark. Three of those, all by halogens or their atoms, had a stage for which no path to a stable product was found, and the other five were off by 0.8 eV on average (about 80%). RPBE has no dispersion term, so can put a state that dispersion binds, as it does a large adsorbed molecule, far too high. The methods' agreement is therefore also counted without it. A value “on a cluster” is a hybrid's on the slab, corrected to the named method on a cluster that is cut from it, and so isn't independent of that hybrid's."}], "members": [{"member": "to *Si (a back bond)", "note": "Its own record lists a doubt.", "rev-vdW-DF2": -0.48, "RPBE": -0.09}, {"member": "to *SiH (a dimer bond)", "note": "In its adsorbed state a proton is shared or has passed to a base.", "CCSD(T) on a cluster": -0.38, "rev-vdW-DF2": -0.48, "RPBE": -0.08}]}, {"quantity": "the reaction energy, in eV", "methods_and_checks": [{"for": ["to *Si (a back bond)"], "about": "Plane-wave PAW DFT on slabs in the DFT code, with no zero-point terms. A learned potential proposed the structures, r²SCAN+rVV10 converged them, and any other method is a single point on those. Where 17 saddles from the same search were set against experiments, mostly for small molecules on silicon and metals, r²SCAN+rVV10's energy from the gas was off by 0.38 eV on average (70% of their mean size), and too low in 16. Against seven measured activation energies of eliminations from silanes, halodisilanes and germanes in the gas, r²SCAN+rVV10 with zero-point terms was off by 0.18 eV on average (8%), and missed our mark on the changes between like reactions (0.28 eV off, or about 100% of their mean size). On those molecules ωB97M-V (7%) and CCSD(T) (5%) met our marks. The highest step of one atom's removal didn't predict the measured activation energies of eight whole etches of Si and SiO₂, and missed our mark. Three of those, all by halogens or their atoms, had a stage for which no path to a stable product was found, and the other five were off by 0.8 eV on average (about 80%). RPBE has no dispersion term, so can put a state that dispersion binds, as it does a large adsorbed molecule, far too high. The methods' agreement is therefore also counted without it."}, {"for": ["to *SiH (a dimer bond)"], "about": "Plane-wave PAW DFT on slabs in the DFT code, with no zero-point terms. A learned potential proposed the structures, r²SCAN+rVV10 converged them, and any other method is a single point on those. Where 17 saddles from the same search were set against experiments, mostly for small molecules on silicon and metals, r²SCAN+rVV10's energy from the gas was off by 0.38 eV on average (70% of their mean size), and too low in 16. Against seven measured activation energies of eliminations from silanes, halodisilanes and germanes in the gas, r²SCAN+rVV10 with zero-point terms was off by 0.18 eV on average (8%), and missed our mark on the changes between like reactions (0.28 eV off, or about 100% of their mean size). On those molecules ωB97M-V (7%) and CCSD(T) (5%) met our marks. The highest step of one atom's removal didn't predict the measured activation energies of eight whole etches of Si and SiO₂, and missed our mark. Three of those, all by halogens or their atoms, had a stage for which no path to a stable product was found, and the other five were off by 0.8 eV on average (about 80%). RPBE has no dispersion term, so can put a state that dispersion binds, as it does a large adsorbed molecule, far too high. The methods' agreement is therefore also counted without it. A value “on a cluster” is a hybrid's on the slab, corrected to the named method on a cluster that is cut from it, and so isn't independent of that hybrid's."}], "members": [{"member": "to *Si (a back bond)", "note": "Its own record lists a doubt.", "r²SCAN+rVV10": -0.63, "HSE06-D3(BJ)": -0.58, "rev-vdW-DF2": -0.56, "RPBE": 0.08, "ωB97M-V": -0.68}, {"member": "to *SiH (a dimer bond)", "note": "In its adsorbed state a proton is shared or has passed to a base.", "r²SCAN+rVV10": -1.04, "CCSD(T) on a cluster": -1.09, "HSE06-D3(BJ)": -1.04, "rev-vdW-DF2": -0.93, "RPBE": -0.24, "ωB97M-V": -1.15}], "agreement": {"margin": 0.03, "all methods but RPBE and CCSD(T) on a cluster": {"on_each_member's_sign": {"agree": 2, "disagree": 0}, "on_each_pair's_order": {"agree": 1, "disagree": 0}}, "all methods": {"on_each_member's_sign": {"agree": 1, "disagree": 1}, "on_each_pair's_order": {"agree": 1, "disagree": 0}}, "HSE06-D3(BJ) against r²SCAN+rVV10": {"on_each_member's_sign": {"agree": 2, "disagree": 0}, "on_each_pair's_order": {"agree": 1, "disagree": 0}, "mean_difference": 0.025, "mean_absolute_difference_as_percent_of_the_mean_size": 3.0, "mean_absolute_difference_in_changes_between_members_as_percent_of_their_mean_size": 12.2}, "rev-vdW-DF2 against r²SCAN+rVV10": {"on_each_member's_sign": {"agree": 2, "disagree": 0}, "on_each_pair's_order": {"agree": 1, "disagree": 0}, "mean_difference": 0.09, "mean_absolute_difference_as_percent_of_the_mean_size": 10.8, "mean_absolute_difference_in_changes_between_members_as_percent_of_their_mean_size": 9.8}, "ωB97M-V against r²SCAN+rVV10": {"on_each_member's_sign": {"agree": 2, "disagree": 0}, "on_each_pair's_order": {"agree": 1, "disagree": 0}, "mean_difference": -0.08, "mean_absolute_difference_as_percent_of_the_mean_size": 9.6, "mean_absolute_difference_in_changes_between_members_as_percent_of_their_mean_size": 14.6}, "RPBE against r²SCAN+rVV10": {"on_each_member's_sign": {"agree": 1, "disagree": 1}, "on_each_pair's_order": {"agree": 1, "disagree": 0}, "mean_difference": 0.755, "mean_absolute_difference_as_percent_of_the_mean_size": 90.4, "mean_absolute_difference_in_changes_between_members_as_percent_of_their_mean_size": 22.0}}}]}